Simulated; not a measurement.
{"formula": "CuGaF6", "space_group": "C2/m", "property": "band gap", "method": {"name": "HSE06, without phonons or spin–orbit coupling", "program": "dft", "known_error": "In our tests on 44 magnetic insulators of 3d metals, HSE06 missed the measured gap, mostly an edge of absorption, by 0.7 eV on average, and was usually too wide."}, "notes": ["Whether the gap is direct is judged in the zone of the magnetic cell, which is twice as large as the crystal's primitive cell and folds its bands.", "Excitations within a partly filled d shell can absorb light far below this gap.", "The remaining notes are on the crystal's structure and ground state.", "r²SCAN+rVV10 can choose the wrong magnetic order, or give one to a crystal that really has none."], "values": {"band_gap_eV": 3.89, "gap_type": "indirect", "least_direct_gap_eV": 3.95}, "structure": {"cell": {"a": 4.741, "b": 8.267, "c": 4.741, "beta": 104.4}, "sites": [["Cu", "2a", 0, 0, 0], ["Ga", "2d", 0, 0.5, 0.5], ["F", "4i", 0.2506, 0, 0.7522], ["F", "8j", 0.251, 0.3515, 0.7488]], "relaxed_in": "r²SCAN+rVV10", "starting_structure": "a calculated one from the Alexandria database"}, "ground_state": {"method": "r²SCAN+rVV10", "program": "dft", "energy_above_hull_meV_per_atom": 76, "band_gap_eV": 2.04, "magnetic_order": "antiferromagnetic"}, "run_times": {"this_property": ["HSE06 single point with band energies (16 atoms, 45 k-points, bands at 8 k-points, spin-polarised): 30 s on 16 vCPUs (AMD EPYC)."]}}